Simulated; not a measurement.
{"formula": "Rb2VSe3", "space_group": "C2/m", "property": "Bader charges", "method": {"name": "r²SCAN+rVV10, with Bader's analysis of the density", "program": "our DFT code", "known_error": "In our tests on over 100 crystals, our DFT code's and VASP's mean charges of an element differed by 0.01 e in the median, and by about 0.3 e at most, in perchlorates, where our DFT code's match a calculation with all the electrons."}, "notes": ["Sites are numbered by element in the order of the structure's list, and are given only where an element's atoms differ by 0.05 e or more.", "A Bader charge is not an oxidation state: in a salt it's usually smaller, and in an alloy it also counts how the atoms share the space.", "Our own script averages the atoms' charges, and gives any maximum of the density on a bond between two like atoms of a non-metal or metalloid to those atoms.", "The remaining notes are on the crystal's structure and ground state.", "Without a U, the gap in r²SCAN+rVV10 of a compound with moments on an open d shell can be several times too narrow.", "r²SCAN+rVV10 can choose the wrong magnetic order, or give one to a crystal that really has none."], "values": {"mean_charges_e": {"Rb": 0.82, "V": 1.37, "Se": -1.0}, "charges_of_unlike_sites_e": {"Se1": -0.97, "Se2": -1.04, "Se3": -1.0}, "mean_basin_volumes_Å3": {"Rb": 29.3, "V": 11.5, "Se": 42.5}}, "structure": {"cell": {"a": 13.583, "b": 7.178, "c": 9.855, "beta": 124.56}, "sites": [["Rb", "4i", 0.0867, 0, 0.362], ["Rb", "4i", 0.2961, 0, 0.1809], ["V", "4i", 0.392, 0, 0.8319], ["Se", "4g", 0, 0.2411, 0], ["Se", "4i", 0.204, 0, 0.774], ["Se", "4i", 0.3943, 0, 0.6031]], "relaxed_in": "r²SCAN+rVV10", "starting_structure": "a calculated one from the Open Quantum Materials Database"}, "ground_state": {"method": "r²SCAN+rVV10", "program": "our DFT code", "energy_above_hull_meV_per_atom": 12, "magnetic_order": "antiferromagnetic"}, "notes_on_the_results": {"notes": ["The remaining notes are on the crystal's structure and ground state.", "The crystal's relaxation began in space group P-1 with 12 atoms in the primitive cell, and ended within 0.03 Å of the higher symmetry of space group C2/m."]}, "run_times": {"this_property": ["Our DFT code, r²SCAN+rVV10 single point with Bader charges (24 atoms, 60 k-points, spin-polarised): 4.2 min on 16 vCPUs (Intel Xeon)."]}}